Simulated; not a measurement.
{"material": "amorphous Al₂SiO₅", "defect": "C in place of O", "method": "These results are calculated by density functional theory, in the hybrid HSE06 unless a key names another functional. The film is modelled by 6 periodic cells, with no surface, which were chosen from 8 for a low energy, a wide gap and few dangling bonds. First the learned potential PET-MAD-S 1.6 quenched them from the melt at about 70 K/ps, with springs to keep hot anions from pairing. r²SCAN then aged each by keeping whichever of over 100 local disturbances lowered it, and r²SCAN+rVV10 relaxed it to zero stress. Plain r²SCAN then relaxed its atoms once more. Each site is a random O atom of a cell. The film only relaxes about the defect, and isn't melted or annealed with it, so an impurity that was there during growth may be bonded otherwise. Our plane-wave PAW DFT code relaxed each charge at fixed volume and spin, first in r²SCAN (500 eV) from distorted starts and from the neighbouring charges' structures, and then in HSE06 (450 eV) from the best of those, at the k-point (¼, ¼, ¼), with Γ too for the band edges. Spin–orbit coupling and zero-point motion are left out. Charged cells have Kumagai and Oba's correction, and vertical levels that of Gake et al., both in our own code, with the film's dielectric constants from perturbation theory in r²SCAN, at Γ in one to three of its cells.", "known_error": "In our tests, mostly on vacancies, H and main-group guests in oxides and nitrides, a site's thermodynamic level in HSE06 moved by 0.05 eV in VASP at the same structures (root mean square), by 0.2 in a cell four times as large, and by 0.2 with 60% more starts, which moved a mean of six sites by 0.1. Most hardly moved, and a few by 1 eV or more. Those starts moved HSE06's vertical levels by 0.4 eV, and formation energies in both HSE06 and r²SCAN by 0.2, apart from two sites in Si₃N₄. Where we compared them, HSE06's gaps of such cells lay from about 1.5 eV under measured ones (SiO₂ and AlN) to about 1 over (Nb₂O₅), so whether a level near an edge is in a real film's gap isn't settled.", "check_against_measurements": "In HSE06, eleven vertical levels in amorphous oxides were 0.9 eV from measured absorption, photoemission and detrapping energies (root mean square), which misses our bar of 0.6, though an absorption also has the attraction that these leave out. The error in a change was 1.2 eV, against 2.1 for predicting none. HSE06's thermodynamic levels in two silicate glasses failed against redox potentials in melts: under 80% of pairs were in order, and changes were worse than predicting none. A melt compensates each charge and these cells don't, and the errors follow the defect's charge, by about 1 eV for each unit.", "warnings": ["Some of these results are doubtful; see the notes after them."], "definitions": "A level is the Fermi level at which two relaxed charges are equal in energy, whatever barrier lies between them. A vertical level keeps the atoms of its first charge, and has no attraction between electron and hole. Each method's edges are its own highest filled and lowest empty levels of the same cell with nothing added. They can be tail states, and they and the film's own traps can lie on the miscoordinated atoms that a fast quench leaves. U is the level at which a charge gains an electron less that at which it loses one. It is given only at sites where every carrier is on or beside the defect, so its mean needn't be the difference of the mean levels. A carrier counts as spread if under about half of it lies in a sphere of 15 atoms' volume. So small a cell can't hold a shallow, hydrogen-like state. A state with no unpaired electron is spin-restricted. Each method has its own state of each charge, which is the lowest that it found, except that one with a spread carrier has to be 0.7 eV lower to count, and one with a carrier trapped elsewhere 0.5 eV. Charges that weren't tried can be lower, as the film itself can trap further carriers. A bond is any contact within 0.45 Å of the covalent radii's sum that no third atom bridges at over 80°. Formation energies have the Fermi level at the method's own valence edge, and exchange atoms with graphite and O₂ molecules. They leave out what the glass itself gained, where undoing the defect shows a gain. An atom's spin or share is that in its Voronoi cell.", "charges_tried": ["+2", "+1", "0", "−1", "−2"], "site": "2 of 6", "place_angstrom": [4.33, 9.93, 3.52], "bonds_of_the_O_that_was_there_in_r2scan": "Si at 1.58, Al at 1.72 Å", "the_host_cells_atoms_by_number_of_bonds_in_r2scan": {"Al": {"4": 16, "5": 11, "6": 1}, "O": {"2": 30, "3": 38, "4": 2}, "Si": {"4": 13, "5": 1}}, "structure_before_relaxing_made_from_the_r2scan_host": {"lattice_angstrom": [[11.079, -0.088, 0.298], [-0.092, 10.997, 0.283], [0.301, 0.283, 11.0]], "positions_angstrom": {"Al1": [8.32, 9.48, 2.45], "Al2": [10.05, 2.22, 4.57], "Al3": [3.9, 4.94, 5.6], "Al4": [10.62, 6.99, 7.63], "Al5": [1.14, 9.15, 8.44], "Al6": [11.02, 3.93, 8.86], "Al7": [6.73, 7.76, 1.26], "Al8": [3.5, 9.99, 9.4], "Al9": [7.45, 3.25, 11.13], "Al10": [9.58, 10.1, 8.43], "Al11": [2.56, 9.08, 6.22], "Al12": [9.04, 7.84, 9.87], "Al13": [9.25, 2.22, 7.67], "Al14": [9.83, 6.77, 1.88], "Al15": [8.51, 3.86, 2.86], "Al16": [9.54, 1.32, 1.43], "Al17": [9.08, 5.54, 4.96], "Al18": [2.67, 10.23, 3.21], "Al19": [0.98, 4.23, 3.86], "Al20": [1.66, 1.98, 1.41], "Al21": [7.14, 1.62, 5.82], "Al22": [6.53, 9.28, 9.59], "Al23": [8.64, 0.31, 10.36], "Al24": [6.57, 4.61, 5.22], "Al25": [4.54, 7.04, 9.1], "Al26": [0.09, 7.11, 4.33], "Al27": [6.05, 2.32, 2.96], "Al28": [8.04, 5.15, 8.1], "O29": [1.95, 9.27, 10.18], "O30": [0.46, 5.68, 8.0], "O31": [9.19, 2.15, 3.0], "O32": [6.58, 2.79, 4.61], "O33": [3.12, 4.11, 4.31], "O34": [7.68, 5.02, 3.88], "O35": [10.85, 0.31, 4.79], "O36": [7.87, 5.13, 6.3], "O37": [8.77, 2.04, 11.02], "O38": [8.8, 9.84, 4.04], "O39": [9.01, 0.75, 8.56], "O40": [2.69, 5.3, 6.7], "O41": [7.09, 3.27, 1.89], "O42": [9.29, 3.86, 8.23], "O43": [2.78, 7.23, 0.8], "O44": [4.39, 2.6, 2.6], "O45": [6.68, 2.18, 7.42], "O46": [2.12, 1.47, 8.75], "O47": [9.19, 9.67, 6.52], "O48": [2.08, 0.93, 2.95], "O49": [10.76, 4.17, 10.54], "O50": [5.41, 6.93, 7.6], "O51": [6.47, 0.67, 2.85], "O52": [2.1, 10.29, 4.94], "O53": [2.97, 2.56, 10.99], "O54": [4.42, 0.45, 9.49], "O55": [5.19, 3.97, 6.36], "O56": [4.92, 6.14, 10.51], "O57": [1.19, 8.13, 6.9], "O58": [0.13, 1.49, 0.96], "O59": [1.9, 1.23, 6.1], "O60": [2.02, 9.55, 1.78], "O61": [4.74, 0.02, 0.97], "O62": [0.26, 10.78, 8.01], "O63": [2.81, 6.72, 8.91], "O64": [0.75, 2.51, 4.41], "O65": [9.88, 6.75, 10.98], "O66": [11.14, 8.75, 4.73], "O67": [10.19, 6.49, 6.04], "O68": [4.82, 8.81, 9.49], "O69": [8.16, 4.76, 10.61], "O70": [8.91, 10.67, 1.36], "O71": [9.78, 6.63, 3.64], "O72": [10.52, 8.4, 8.78], "O73": [4.28, 3.05, 8.61], "O74": [5.27, 7.12, 1.75], "O75": [6.09, 2.35, 10.58], "O76": [10.08, 4.07, 4.4], "O77": [3.99, 8.23, 5.79], "O78": [9.46, 4.86, 1.74], "O79": [6.57, 9.38, 2.09], "O80": [3.86, 5.07, 1.9], "O81": [1.8, 3.55, 2.3], "O82": [0.22, 7.73, 1.23], "O83": [6.73, 8.28, 5.76], "O84": [7.4, 9.39, 8.09], "O85": [1.94, 4.03, 8.9], "O86": [8.38, 7.82, 1.85], "O87": [5.28, 6.05, 5.12], "O88": [7.28, 7.98, 10.51], "O89": [6.83, 10.92, 5.97], "O90": [6.76, 10.86, 10.44], "O91": [8.91, 6.65, 8.48], "O92": [9.09, 9.67, 10.1], "O93": [6.51, 4.49, 8.61], "O94": [1.26, 5.91, 4.01], "O95": [2.74, 9.84, 7.84], "O96": [8.93, 1.95, 5.95], "O97": [11.11, 2.34, 7.89], "Si98": [5.34, 7.43, 6.08], "Si99": [1.15, 1.21, 7.51], "Si100": [1.43, 0.9, 4.54], "Si101": [9.64, 5.13, 11.1], "Si102": [5.55, 0.85, 10.54], "Si103": [7.43, 9.55, 6.48], "Si104": [10.03, 9.82, 5.03], "Si105": [1.62, 8.35, 0.8], "Si106": [2.1, 5.53, 8.14], "Si107": [5.66, 3.39, 7.85], "Si108": [2.92, 2.74, 9.41], "Si109": [3.39, 3.83, 2.73], "Si110": [5.46, 10.49, 2.56], "Si111": [4.12, 6.33, 0.95], "C112": [4.33, 9.93, 3.52]}}, "gap_in_hse06_ev": 5.74, "gap_in_r2scan_ev": 4.62, "levels": [{"charges": "+2/+1", "above_valence_edge_in_hse06_ev": 1.91, "below_conduction_edge_in_hse06_ev": 3.84, "above_valence_edge_in_r2scan_ev": 0.9}, {"charges": "+1/0", "above_valence_edge_in_hse06_ev": 2.98, "below_conduction_edge_in_hse06_ev": 2.76, "above_valence_edge_in_r2scan_ev": 1.99}, {"charges": "0/−1", "above_valence_edge_in_hse06_ev": 4.06, "below_conduction_edge_in_hse06_ev": 1.68, "above_valence_edge_in_r2scan_ev": 3.22}, {"charges": "−1/−2", "above_valence_edge_in_hse06_ev": 4.52, "below_conduction_edge_in_hse06_ev": 1.23, "above_valence_edge_in_r2scan_ev": 3.63}], "vertical_levels": [{"from_charge": "+2", "to_charge": "+1", "above_valence_edge_in_hse06_ev": 3.64, "below_conduction_edge_in_hse06_ev": 2.1}, {"from_charge": "+1", "to_charge": "+2", "above_valence_edge_in_hse06_ev": -0.4, "below_conduction_edge_in_hse06_ev": 6.15, "notes_on_hse06": ["Here it lies within the valence band."]}, {"from_charge": "+1", "to_charge": "0", "above_valence_edge_in_hse06_ev": 4.9, "below_conduction_edge_in_hse06_ev": 0.85}, {"from_charge": "0", "to_charge": "+1", "above_valence_edge_in_hse06_ev": 0.13, "below_conduction_edge_in_hse06_ev": 5.62}, {"from_charge": "0", "to_charge": "−1", "above_valence_edge_in_hse06_ev": 5.72, "below_conduction_edge_in_hse06_ev": 0.02}, {"from_charge": "−1", "to_charge": "0", "above_valence_edge_in_hse06_ev": 0.84, "below_conduction_edge_in_hse06_ev": 4.9}, {"from_charge": "−1", "to_charge": "−2", "above_valence_edge_in_hse06_ev": 5.65, "below_conduction_edge_in_hse06_ev": 0.09}, {"from_charge": "−2", "to_charge": "−1", "above_valence_edge_in_hse06_ev": 3.0, "below_conduction_edge_in_hse06_ev": 2.74}], "u_by_charge_in_hse06_ev": {"+1": 1.08, "0": 1.08, "−1": 0.46}, "states_in_hse06": [{"charge": "+2", "unpaired_electrons": 0, "carriers": "on or beside the defect", "lowest_of_the_charges_tried_at_fermi_levels": "below 1.91 eV", "formation_energy_in_r2scan_ev": 5.78, "correction_included_in_hse06_ev": 0.99, "bonds_of_the_added_C": "O at 1.27, Si at 1.91, Al at 2.04 Å", "new_bonds_between_anions": ["O77–C112 at 1.27 Å"], "other_minima": [{"uncorrected_energy_over_this_in_hse06_ev": 1.23, "unpaired_electrons": 2}], "unpaired_electrons_tried_in_either_method": [0, 2], "starts": {"HSE06": 2, "r²SCAN": 13}, "largest_force_ev_per_angstrom": 0.026, "relaxed_positions_of_atoms_that_moved_over_0.15_angstrom": {"Al1": [8.48, 9.37, 2.42], "Al5": [1.48, 8.35, 8.73], "Al8": [3.4, 10.03, 9.51], "Al10": [9.86, 10.13, 8.45], "Al11": [1.59, 9.6, 6.51], "Al18": [2.53, 10.22, 3.32], "Al19": [0.9, 4.32, 3.71], "Al25": [4.4, 7.24, 8.92], "O29": [2.05, 9.1, 10.35], "O33": [3.26, 4.33, 4.17], "O40": [2.81, 5.38, 6.75], "O43": [2.73, 7.0, 0.95], "O45": [6.78, 2.3, 7.44], "O50": [4.9, 7.41, 7.24], "O51": [6.37, 0.58, 3.1], "O52": [2.03, 10.48, 5.05], "O54": [4.3, 0.44, 9.77], "O56": [4.79, 6.25, 10.25], "O57": [1.12, 7.97, 6.9], "O59": [2.01, 1.52, 6.0], "O60": [2.04, 9.36, 1.95], "O61": [4.77, -0.23, 1.21], "O62": [0.37, 10.84, 7.47], "O63": [2.57, 6.85, 8.88], "O64": [0.72, 2.62, 4.31], "O66": [11.2, 8.83, 5.0], "O72": [10.72, 8.33, 8.94], "O75": [6.01, 2.24, 10.85], "O77": [4.38, 8.62, 4.84], "O79": [6.7, 9.27, 2.19], "O80": [4.09, 4.83, 1.58], "O83": [6.89, 8.33, 5.67], "O84": [7.2, 9.31, 8.08], "O93": [6.46, 4.67, 8.54], "O95": [2.6, 9.64, 7.99], "Si98": [5.47, 7.58, 5.77], "Si99": [1.19, 1.35, 7.37], "Si100": [1.42, 1.09, 4.49], "Si102": [5.51, 0.74, 10.77], "Si105": [1.66, 8.19, 0.94], "Si110": [5.61, 10.3, 2.74], "Si111": [4.15, 6.23, 0.8], "C112": [4.33, 9.46, 3.89]}}, {"charge": "+1", "unpaired_electrons": 1, "carriers": "on or beside the defect", "lowest_of_the_charges_tried_at_fermi_levels": "above 1.91 eV and below 2.98 eV", "formation_energy_in_r2scan_ev": 6.68, "correction_included_in_hse06_ev": 0.27, "bonds_of_the_added_C": "O at 1.45, Si at 1.84, Al at 1.98 Å", "new_bonds_between_anions": ["O77–C112 at 1.45 Å"], "atoms_with_most_spin": [{"atom": "C112", "spin": 0.79}], "unpaired_electrons_tried_in_either_method": [1, 3], "starts": {"HSE06": 1, "r²SCAN": 17}, "largest_force_ev_per_angstrom": 0.041, "relaxed_positions_of_atoms_that_moved_over_0.15_angstrom": {"Al5": [1.48, 8.55, 8.49], "Al9": [7.44, 3.11, 11.25], "Al10": [9.87, 10.13, 8.46], "Al18": [2.49, 10.19, 3.21], "Al19": [0.82, 4.23, 3.74], "Al25": [4.34, 7.27, 8.96], "O33": [3.38, 4.32, 4.17], "O40": [2.82, 5.4, 6.76], "O41": [7.07, 3.14, 1.99], "O50": [4.84, 7.42, 7.3], "O51": [6.31, 0.52, 3.11], "O54": [4.35, 0.45, 9.77], "O56": [4.75, 6.23, 10.23], "O57": [1.33, 8.02, 6.72], "O59": [1.99, 1.39, 6.05], "O60": [1.85, 9.54, 1.78], "O61": [4.73, -0.29, 1.23], "O62": [0.38, 10.86, 7.85], "O63": [2.51, 6.95, 8.86], "O69": [8.1, 4.62, 10.67], "O72": [10.74, 8.31, 8.78], "O74": [5.37, 6.87, 1.61], "O75": [6.03, 2.19, 10.9], "O77": [4.15, 8.76, 5.15], "O79": [6.64, 9.2, 2.26], "O80": [3.84, 4.87, 1.52], "O82": [0.28, 7.55, 1.13], "O84": [7.24, 9.28, 8.1], "O87": [5.27, 6.23, 5.04], "O90": [6.76, 10.78, 10.57], "O93": [6.48, 4.7, 8.53], "O95": [2.84, 9.67, 7.85], "Si98": [5.35, 7.66, 5.82], "Si102": [5.52, 0.69, 10.82], "Si110": [5.49, 10.21, 2.84], "Si111": [4.15, 6.25, 0.78], "C112": [4.19, 9.4, 3.85]}}, {"charge": "0", "unpaired_electrons": 2, "carriers": "on or beside the defect", "lowest_of_the_charges_tried_at_fermi_levels": "above 2.98 eV and below 4.06 eV", "formation_energy_in_r2scan_ev": 8.67, "bonds_of_the_added_C": "Si at 1.77, Al at 1.90 Å", "atoms_with_most_spin": [{"atom": "C112", "spin": 1.66}], "other_minima": [{"uncorrected_energy_over_this_in_hse06_ev": 0.6, "unpaired_electrons": 0}], "unpaired_electrons_tried_in_either_method": [0, 2], "starts": {"HSE06": 2, "r²SCAN": 20}, "largest_force_ev_per_angstrom": 0.012, "relaxed_positions_of_atoms_that_moved_over_0.15_angstrom": {"Al18": [2.43, 10.16, 3.21], "O43": [2.98, 7.51, 0.86], "O60": [1.72, 9.65, 1.74], "O74": [5.43, 7.03, 1.81], "O79": [6.68, 9.4, 1.99], "O80": [3.7, 5.21, 1.93], "O82": [0.33, 7.53, 1.16], "C112": [4.23, 9.61, 3.44]}}, {"charge": "−1", "unpaired_electrons": 1, "carriers": "on or beside the defect", "lowest_of_the_charges_tried_at_fermi_levels": "above 4.06 eV and below 4.52 eV", "formation_energy_in_r2scan_ev": 11.88, "correction_included_in_hse06_ev": 0.16, "bonds_of_the_added_C": "Si at 1.78, Al at 1.95, Al at 2.02 Å", "atoms_with_most_spin": [{"atom": "C112", "spin": 0.8}], "other_minima": [{"uncorrected_energy_over_this_in_hse06_ev": 0.24, "unpaired_electrons": 1}], "unpaired_electrons_tried_in_either_method": [1], "starts": {"HSE06": 2, "r²SCAN": 18}, "largest_force_ev_per_angstrom": 0.021, "relaxed_positions_of_atoms_that_moved_over_0.15_angstrom": {"Al5": [1.24, 9.1, 8.07], "Al8": [3.53, 9.98, 9.22], "Al11": [3.34, 9.61, 5.76], "Al18": [2.52, 10.27, 3.12], "Al19": [0.83, 4.26, 3.8], "Al26": [0.13, 7.13, 4.48], "O29": [2.02, 9.26, 9.96], "O33": [3.32, 4.17, 4.25], "O43": [2.99, 7.48, 0.72], "O44": [4.39, 2.7, 2.46], "O45": [6.55, 2.03, 7.39], "O50": [5.66, 6.75, 7.68], "O52": [1.92, 10.4, 4.91], "O57": [1.1, 7.88, 6.83], "O60": [1.89, 9.68, 1.62], "O61": [4.73, -0.14, 1.09], "O62": [0.33, 10.77, 7.88], "O68": [4.87, 8.8, 9.32], "O74": [5.39, 6.98, 1.79], "O75": [6.05, 2.25, 10.73], "O77": [4.16, 8.12, 6.07], "O79": [6.55, 9.33, 2.23], "O80": [3.64, 5.16, 1.76], "O82": [0.34, 7.66, 1.08], "O83": [6.88, 8.21, 5.83], "O93": [6.61, 4.3, 8.66], "O95": [2.86, 9.91, 7.57], "Si98": [5.52, 7.33, 6.19], "Si102": [5.52, 0.75, 10.66], "Si105": [1.67, 8.43, 0.63], "Si110": [5.43, 10.44, 2.76], "C112": [4.23, 9.96, 3.98]}}, {"charge": "−2", "unpaired_electrons": 0, "lowest_of_the_charges_tried_at_fermi_levels": "above 4.52 eV", "formation_energy_in_r2scan_ev": 15.52, "correction_included_in_hse06_ev": 1.0, "bonds_of_the_added_C": "Si at 1.72, Al at 1.85, Al at 1.86 Å", "unpaired_electrons_tried_in_either_method": [0], "starts": {"HSE06": 1, "r²SCAN": 8}, "largest_force_ev_per_angstrom": 0.039, "relaxed_positions_of_atoms_that_moved_over_0.15_angstrom": {"Al5": [1.22, 9.33, 6.89], "Al8": [3.39, 9.93, 9.27], "Al10": [9.85, 10.14, 8.34], "Al11": [3.68, 9.73, 5.77], "Al14": [9.95, 6.83, 1.96], "Al18": [2.59, 10.22, 3.33], "Al19": [0.74, 4.23, 3.72], "Al25": [4.67, 7.03, 9.0], "Al26": [0.26, 7.13, 4.64], "O29": [2.18, 9.36, 10.38], "O33": [3.62, 4.32, 4.12], "O38": [8.7, 10.04, 3.99], "O39": [9.17, 0.75, 8.55], "O40": [2.67, 5.03, 6.65], "O43": [3.06, 7.38, 0.98], "O45": [6.54, 2.04, 7.41], "O47": [9.13, 9.83, 6.5], "O50": [5.87, 6.75, 7.74], "O51": [6.55, 0.66, 2.67], "O52": [1.81, 10.32, 5.21], "O56": [5.06, 6.26, 10.45], "O57": [1.17, 7.68, 6.23], "O59": [2.07, 1.54, 5.98], "O60": [1.84, 9.5, 2.0], "O61": [4.71, -0.19, 1.03], "O62": [0.35, 10.99, 7.5], "O63": [3.0, 6.61, 8.73], "O66": [10.93, 8.79, 4.73], "O67": [10.1, 6.35, 6.09], "O68": [4.8, 8.79, 9.32], "O71": [9.94, 6.64, 3.71], "O72": [10.83, 8.63, 8.19], "O74": [5.49, 6.71, 1.84], "O75": [6.04, 2.24, 10.7], "O76": [9.94, 4.04, 4.28], "O77": [4.37, 8.23, 6.31], "O79": [6.49, 9.28, 2.2], "O80": [3.69, 4.9, 1.5], "O82": [0.4, 7.55, 1.14], "O83": [7.0, 8.21, 5.8], "O87": [5.4, 6.08, 5.22], "O92": [9.25, 9.59, 9.93], "O93": [6.65, 4.31, 8.66], "O94": [1.24, 5.79, 4.09], "O95": [2.83, 9.89, 7.53], "O97": [11.19, 2.46, 7.85], "Si98": [5.67, 7.35, 6.25], "Si99": [1.27, 1.39, 7.36], "Si102": [5.52, 0.73, 10.63], "Si104": [9.91, 9.92, 4.99], "Si110": [5.38, 10.44, 2.77], "C112": [4.29, 10.11, 4.06]}}], "notes_on_the_results": {"warnings": ["HSE06 often shares a hole between two O in silica, as at five of our six sites of Al there, where spin resonance finds it on one."]}}